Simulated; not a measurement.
{"material": "amorphous SiO₂/largely crystalline HfO₂ with an oxide layer of 75% Sn and 25% Ti", "family": "dipole layers between amorphous silica and largely crystalline hafnia", "design": {"dopant": "Ti", "codopant": "Sn", "share": 75}, "added_cations_1e14_per_cm2": {"Sn": 5.44, "Ti": 1.81}, "method": "Learned potentials made this structure. NEP89 quenched the two films, and PET-MAD relaxed them, and then, with every mass set to 25 u, melted the middle of the stack at 5000 K, held it at 3200 K for 4.5 ps, cooled it to 1400 K in 9 ps and then to 100 K, and relaxed it. r²SCAN at 500 eV (PAW, Γ point, dipole correction) then relaxed it for up to 12 steps, towards 0.12 eV/Å. Atoms tagged 0 stayed where the potentials put them, and those tagged 2 moved as one body. The undoped stacks' and crystalline oxides' values were calculated beforehand in the DFT code, with the same PAW files. A threshold shift is the vacuum step of a blank, which is the same stack with a layer of HfO₂, less this stack's.", "check_against_measurements": "This method missed its check: for six elements, differences between mean shifts were 0.32 V off, where 0.25 was allowed and predicting no change gives 0.44. That supports a large change's direction, and not its size. The other quantities are unchecked. No measured shift was compared for Sn. Measured with Ti alone, in other stacks: about +0.25 V for 1 nm of its oxide (Maeng et al., Applied Physics Letters 96, 082905, 2010).", "limits": "There is no silicon channel, gate metal or fixed charge, and the layer was put at the interface by hand. The potentials have no explicit long-range electrostatics. PET-MAD's energies favour large dipoles more than r²SCAN's do, so it probably exaggerates differences between layers. The slab's free faces can set its gap. The melt's height is fixed by an assumed volume for each oxide, which the added thickness mostly repeats.", "note": "This is one small glass. Its step scatters from glass to glass by 0.6 to 1.2 V, depending on the layer, so only the mean of many is a prediction. A state's shares are as the DFT code divides it among the atoms, and another division would give other shares.", "zero_of_the_shifts": "The blank only adds HfO₂ to HfO₂, which should shift nothing, yet its vacuum step lies 0.26 ± 0.05 V from that of the stack with no layer, for an unknown cause. So the zero of these shifts is unsure by about that much, and those from the blank were mostly more negative than the measured ones. This layer's mean shift is negative from the blank and positive from the stack with no layer, so the calculation doesn't show which way it moves a threshold.", "threshold_shift_of_all_cells_V": {"mean": -0.177, "standard_error": 0.064, "cells": 120, "mean_from_the_stack_with_no_layer": 0.059}, "r2SCAN": {"vacuum_step_hafnia_less_silica_eV": 1.021, "slab_gap_eV": 2.15, "highest_filled_state_shares": {"Si": 0.0, "O": 0.93, "Hf": 0.04, "Sn": 0.03, "Ti": 0.0}, "lowest_empty_state_shares": {"Si": 0.02, "O": 0.21, "Hf": 0.01, "Sn": 0.01, "Ti": 0.74}, "threshold_shift_V": -2.816, "largest_force_left_eV_per_angstrom": 0.614, "dopants": {"Sn": {"effective_coordination_number": 5.29, "oxygen_bond_angstrom": 2.037, "share_of_its_oxygens_on_Si": 0.27, "share_of_its_oxygens_on_Hf": 0.69}, "Ti": {"effective_coordination_number": 4.71, "oxygen_bond_angstrom": 1.898, "share_of_its_oxygens_on_Si": 0.55, "share_of_its_oxygens_on_Hf": 0.36}}, "Si_O_Si_bridges": 41, "oxygens_on_one_Si": 13, "O_O_bonds": 0}, "structure_from_the_learned_potentials": {"cell_angstrom": [10.5, 10.5, 29.0], "elements": "Si O O Si O O Si O O O O O O O O O O O Si Si O Si O O O O Si Si O O Si O O Si Si O Si O Si Si O O O O Si Si O O O O O O O Si Si O O O Si Si Si O O Si O O O Si O O O Si O O O O Hf O O O O Hf O O O O Hf O O O O O O Hf O Hf O O Hf O O O O Hf Hf Hf Hf Hf O Hf Hf Hf Hf O Hf Hf Hf O Hf O O O O Hf O Hf O O O O O O O O O O Hf O O Hf O Hf O O O O O Sn O O Sn O O O O Sn Sn O Ti O O O Ti O O Sn Sn O", "tags": "001001101000110110010000100110111011001001111000011011011100100101110101111211211112112222121222212212221121211121221122111221112212122211222112111111111111111111111111", "positions_angstrom": [[9.808, 4.388, 5.949], [6.827, 3.411, 7.743], [8.405, 6.489, 15.542], [0.954, 9.727, 6.396], [6.502, 7.398, 5.4], [4.928, 6.771, 9.797], [2.977, 4.507, 9.17], [2.878, 5.903, 8.305], [8.56, 7.476, 9.742], [0.759, 0.532, 5.41], [5.803, 4.938, 5.952], [9.678, 7.114, 7.404], [2.891, 7.638, 11.718], [7.065, 0.564, 11.482], [9.866, 4.404, 7.564], [2.946, 8.321, 9.113], [9.646, 1.285, 11.85], [4.779, 7.23, 7.237], [6.358, 0.833, 6.384], [8.618, 0.258, 11.105], [8.28, 4.0, 5.554], [10.03, 7.358, 5.841], [0.396, 3.266, 5.456], [7.738, 0.859, 7.283], [3.919, 5.561, 13.117], [0.888, 8.255, 5.715], [6.811, 3.658, 6.146], [9.559, 7.849, 10.989], [2.134, 9.979, 10.984], [4.859, 0.7, 7.1], [0.075, 3.399, 8.562], [9.497, 6.772, 12.184], [6.335, 5.785, 12.257], [3.263, 0.778, 7.535], [5.858, 3.405, 9.03], [2.914, 4.678, 10.819], [3.914, 7.117, 8.58], [10.159, 9.804, 7.418], [5.801, 1.588, 11.262], [6.037, 6.415, 6.595], [4.265, 3.652, 8.562], [0.263, 3.787, 12.048], [5.891, 1.924, 9.67], [1.614, 3.692, 8.719], [2.572, 4.804, 12.495], [0.844, 1.93, 6.261], [7.196, 6.24, 7.754], [6.655, 10.052, 5.403], [10.175, 5.834, 5.274], [1.662, 1.93, 10.983], [5.962, 7.384, 15.466], [2.39, 1.992, 6.824], [0.581, 7.968, 10.408], [2.858, 0.871, 10.687], [7.415, 8.677, 5.797], [9.014, 9.27, 11.553], [9.882, 2.882, 9.86], [3.175, 0.981, 9.107], [9.21, 0.554, 7.93], [8.287, 7.394, 8.172], [0.147, 2.407, 11.274], [6.299, 2.237, 5.54], [8.869, 8.301, 5.153], [2.137, 8.433, 10.54], [10.222, 1.77, 7.461], [6.558, 4.387, 10.105], [6.009, 2.945, 12.136], [6.8, 4.348, 11.741], [7.6, 8.695, 7.44], [8.975, 0.396, 9.498], [2.43, 9.941, 7.064], [6.958, 6.269, 16.17], [1.087, 8.919, 18.844], [6.349, 5.424, 20.25], [3.47, 7.69, 14.77], [6.32, 9.024, 23.836], [4.446, 0.808, 16.644], [2.694, 1.737, 15.707], [2.822, 9.027, 23.838], [1.07, 9.371, 14.256], [10.095, 5.308, 20.234], [1.575, 7.482, 14.229], [5.72, 2.27, 16.451], [4.567, 6.622, 21.833], [3.073, 4.949, 20.183], [5.398, 8.485, 12.766], [4.565, 2.624, 23.409], [9.818, 6.586, 23.794], [1.069, 9.346, 22.024], [2.819, 3.772, 23.847], [10.347, 4.77, 14.706], [6.316, 1.331, 23.78], [2.306, 2.548, 19.579], [2.819, 10.461, 22.304], [1.061, 1.376, 21.824], [6.321, 10.462, 22.307], [4.565, 1.371, 21.824], [8.581, 4.074, 17.01], [9.82, 10.466, 22.31], [9.82, 9.029, 23.842], [6.556, 2.75, 19.581], [4.57, 9.344, 22.018], [8.069, 1.375, 21.828], [4.57, 7.878, 23.414], [1.079, 0.741, 19.554], [7.722, 6.877, 19.615], [1.066, 2.624, 23.414], [4.692, 6.225, 19.267], [6.314, 3.772, 23.837], [1.164, 4.266, 19.366], [7.938, 1.234, 19.739], [6.632, 3.491, 17.619], [8.072, 7.878, 23.415], [8.066, 1.626, 17.767], [6.317, 5.212, 22.313], [2.817, 5.213, 22.32], [4.723, 9.655, 19.414], [4.967, 10.418, 14.846], [1.069, 7.88, 23.419], [9.817, 1.333, 23.785], [4.001, 6.573, 17.293], [2.842, 10.422, 20.227], [4.395, 1.268, 18.675], [9.819, 5.216, 22.321], [8.072, 6.624, 21.832], [2.384, 7.884, 17.637], [9.094, 8.194, 20.201], [6.034, 7.916, 19.571], [8.07, 4.098, 22.027], [8.073, 9.347, 22.022], [2.526, 5.112, 15.479], [2.819, 6.585, 23.79], [0.096, 2.035, 15.342], [2.815, 1.33, 23.775], [1.068, 4.099, 22.032], [6.322, 6.582, 23.785], [1.294, 0.27, 15.723], [1.461, 6.215, 18.554], [4.564, 4.095, 22.022], [8.067, 2.626, 23.414], [9.816, 3.775, 23.846], [4.334, 2.882, 19.843], [0.486, 0.744, 17.546], [1.065, 6.627, 21.836], [0.879, 7.188, 16.05], [2.435, 3.41, 13.296], [1.349, 5.871, 12.873], [0.228, 7.321, 19.722], [8.293, 4.236, 12.36], [6.084, 4.901, 15.706], [9.935, 5.705, 16.593], [2.636, 9.721, 16.708], [4.271, 1.033, 11.488], [3.524, 7.939, 19.327], [6.452, 0.01, 20.18], [4.787, 6.883, 11.772], [1.566, 3.443, 15.123], [5.127, 9.639, 17.518], [9.825, 5.084, 12.925], [10.275, 2.648, 19.263], [9.738, 0.27, 20.205], [0.742, 4.044, 17.2], [5.073, 8.734, 14.491], [9.341, 6.745, 18.18], [4.792, 4.183, 18.397], [9.816, 2.46, 17.265], [4.312, 5.805, 15.436], [6.795, 6.067, 17.785]]}, "structure_after_r2SCAN": {"cell_angstrom": [10.5, 10.5, 29.0], "elements": "Si O O Si O O Si O O O O O O O O O O O Si Si O Si O O O O Si Si O O Si O O Si Si O Si O Si Si O O O O Si Si O O O O O O O Si Si O O O Si Si Si O O Si O O O Si O O O Si O O O O Hf O O O O Hf O O O O Hf O O O O O O Hf O Hf O O Hf O O O O Hf Hf Hf Hf Hf O Hf Hf Hf Hf O Hf Hf Hf O Hf O O O O Hf O Hf O O O O O O O O O O Hf O O Hf O Hf O O O O O Sn O O Sn O O O O Sn Sn O Ti O O O Ti O O Sn Sn O", "tags": "001001101000110110010000100110111011001001111000011011011100100101110101111211211112112222121222212212221121211121221122111221112212122211222112111111111111111111111111", "positions_angstrom": [[9.808, 4.388, 5.949], [6.827, 3.411, 7.743], [8.878, 5.817, 14.836], [0.954, 9.727, 6.396], [6.502, 7.398, 5.4], [4.957, 6.8, 9.772], [2.959, 4.483, 9.098], [2.878, 5.903, 8.305], [8.54, 7.472, 9.729], [0.759, 0.532, 5.41], [5.803, 4.938, 5.952], [9.678, 7.114, 7.404], [2.923, 7.69, 11.656], [7.004, 0.448, 11.392], [9.866, 4.404, 7.564], [2.919, 8.306, 9.083], [9.559, 1.271, 11.818], [4.779, 7.23, 7.237], [6.358, 0.833, 6.384], [8.58, 0.198, 11.092], [8.28, 4.0, 5.554], [10.03, 7.358, 5.841], [0.396, 3.266, 5.456], [7.738, 0.859, 7.283], [3.699, 5.686, 13.023], [0.888, 8.255, 5.715], [6.811, 3.658, 6.146], [9.538, 7.787, 10.997], [2.033, 9.974, 10.89], [4.859, 0.7, 7.1], [0.05, 3.382, 8.562], [9.402, 6.644, 12.093], [6.216, 5.612, 12.24], [3.263, 0.778, 7.535], [5.852, 3.357, 9.037], [2.903, 4.676, 10.7], [3.914, 7.117, 8.58], [10.159, 9.804, 7.418], [5.742, 1.483, 11.233], [6.037, 6.415, 6.595], [4.265, 3.652, 8.562], [0.213, 3.761, 12.047], [5.823, 1.863, 9.64], [1.591, 3.675, 8.664], [2.479, 4.737, 12.303], [0.844, 1.93, 6.261], [7.196, 6.24, 7.754], [6.655, 10.052, 5.403], [10.175, 5.834, 5.274], [1.55, 1.9, 10.892], [6.777, 7.384, 15.279], [2.39, 1.992, 6.824], [0.56, 7.896, 10.393], [2.777, 0.865, 10.662], [7.415, 8.677, 5.797], [9.017, 9.222, 11.543], [9.805, 2.903, 9.84], [3.157, 0.988, 9.094], [9.21, 0.554, 7.93], [8.287, 7.394, 8.172], [0.055, 2.409, 11.273], [6.299, 2.237, 5.54], [8.869, 8.301, 5.153], [2.086, 8.43, 10.492], [10.222, 1.77, 7.461], [6.609, 4.283, 10.113], [5.985, 2.82, 12.118], [6.796, 4.211, 11.764], [7.6, 8.695, 7.44], [8.966, 0.354, 9.484], [2.43, 9.941, 7.064], [7.413, 5.92, 15.559], [1.388, 8.485, 18.322], [6.692, 5.026, 19.677], [3.877, 7.442, 14.858], [6.592, 8.597, 23.288], [4.844, 0.736, 16.085], [3.044, 1.358, 15.222], [3.094, 8.6, 23.29], [1.416, 9.125, 13.828], [10.321, 4.921, 19.653], [2.122, 7.335, 13.79], [6.038, 2.256, 16.073], [4.839, 6.194, 21.286], [3.214, 4.671, 19.692], [5.478, 8.323, 12.87], [4.837, 2.196, 22.862], [10.09, 6.158, 23.247], [1.341, 8.919, 21.477], [3.091, 3.345, 23.3], [10.78, 4.362, 14.526], [6.588, 0.903, 23.233], [2.639, 2.118, 19.066], [3.091, 10.034, 21.757], [1.333, 0.948, 21.277], [6.593, 10.034, 21.76], [4.837, 0.944, 21.276], [8.995, 3.721, 16.706], [10.092, 10.038, 21.763], [10.092, 8.602, 23.295], [6.867, 2.287, 19.209], [4.842, 8.917, 21.471], [8.341, 0.947, 21.281], [4.842, 7.45, 22.867], [1.374, 0.288, 19.056], [8.023, 6.49, 19.038], [1.338, 2.196, 22.867], [4.898, 5.8, 18.937], [6.586, 3.345, 23.29], [1.432, 3.804, 18.919], [8.246, 0.743, 19.224], [7.035, 3.255, 17.406], [8.344, 7.45, 22.868], [8.307, 1.267, 17.295], [6.589, 4.785, 21.766], [3.09, 4.786, 21.772], [5.017, 9.226, 18.772], [5.571, 10.334, 14.476], [1.342, 7.452, 22.872], [10.089, 0.906, 23.238], [4.399, 6.178, 16.969], [3.174, 10.036, 19.679], [4.798, 0.803, 18.13], [10.091, 4.788, 21.773], [8.344, 6.196, 21.285], [2.727, 7.496, 17.076], [9.384, 7.763, 19.701], [6.32, 7.501, 18.916], [8.342, 3.67, 21.48], [8.345, 8.919, 21.475], [3.121, 4.333, 15.545], [3.091, 6.157, 23.243], [0.414, 1.638, 14.916], [3.087, 0.903, 23.228], [1.34, 3.672, 21.485], [6.594, 6.155, 23.238], [1.608, -0.078, 15.328], [1.614, 5.773, 17.901], [4.836, 3.668, 21.475], [8.339, 2.199, 22.867], [10.088, 3.347, 23.299], [4.647, 2.321, 19.393], [0.701, 0.33, 17.1], [1.337, 6.199, 21.289], [1.312, 6.795, 15.52], [2.604, 3.301, 12.976], [1.288, 5.813, 12.664], [0.527, 6.925, 19.204], [8.268, 4.119, 12.411], [6.391, 4.813, 14.861], [10.444, 5.318, 16.284], [2.899, 9.43, 16.392], [4.194, 0.972, 11.461], [3.79, 7.579, 18.838], [6.722, -0.459, 19.619], [4.862, 6.911, 11.745], [1.877, 3.059, 14.819], [5.398, 9.255, 16.756], [9.726, 5.062, 13.054], [10.555, 2.182, 18.864], [10.021, -0.212, 19.674], [1.1, 3.497, 16.85], [5.53, 8.598, 14.754], [9.582, 6.529, 17.56], [5.088, 3.783, 18.118], [10.092, 2.042, 16.834], [4.571, 5.46, 15.132], [7.241, 5.494, 17.146]]}, "run_times": ["melt and quench of 2 cells with the learned potential PET-MAD, 64 runs (168 atoms): 2,033 to 5,583 s each on 4 vCPUs (AMD EPYC, Intel Xeon).", "r²SCAN relaxation, 127 runs (168 atoms): 109 to 1,089 s each on 16 vCPUs (AMD EPYC, Intel Xeon).", "HSE06 single point, 3 runs (168 atoms): 490 to 1,494 s each on 16 vCPUs (AMD EPYC, Intel Xeon)."]}